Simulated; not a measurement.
{"formula": "Sc5ZrNi6", "space_group": "Cmmm", "property": "Bader charges", "method": {"name": "r²SCAN, with Bader's analysis of the density", "program": "our DFT code", "known_error": "In our tests on over 100 crystals, our DFT code's and VASP's mean charges of an element differed by 0.01 e in the median, and by about 0.3 e at most, in perchlorates, where our DFT code's match a calculation with all the electrons."}, "notes": ["Sites are numbered by element in the order of the structure's list, and are given only where an element's atoms differ by 0.05 e or more.", "A Bader charge is not an oxidation state: in a salt it's usually smaller, and in an alloy it also counts how the atoms share the space.", "Our own script averages the atoms' charges, and gives any maximum of the density on a bond between two like atoms of a non-metal or metalloid to those atoms.", "Electrons between the atoms, as in an electride, count as an atom's unless the density has a maximum there."], "structure": {"cell": {"a": 4.464, "b": 13.403, "c": 6.319}, "sites": [["Sc", "2a", 0, 0, 0], ["Sc", "4i", 0, 0.3331, 0], ["Sc", "4j", 0, 0.3307, 0.5], ["Zr", "2d", 0, 0, 0.5], ["Ni", "4l", 0, 0.5, 0.2608], ["Ni", "8n", 0, 0.163, 0.2502]], "relaxed_in": "r²SCAN", "starting_structure": "a calculated one from the Alexandria database"}, "values": {"mean_charges_e": {"Sc": 1.49, "Zr": 1.39, "Ni": -1.48}, "charges_of_unlike_sites_e": {"Ni1": -1.43, "Ni2": -1.5}, "mean_basin_volumes_Å3": {"Sc": 10.9, "Zr": 14.2, "Ni": 20.1}}, "ground_state": {"method": "r²SCAN", "program": "our DFT code", "energy_above_hull_meV_per_atom": 16, "magnetic_order": "none"}, "run_times": {"this_property": ["Our DFT code, r²SCAN single point with Bader charges (12 atoms, 480 k-points): 15 s on 16 vCPUs (AMD EPYC)."]}}